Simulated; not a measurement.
{"formula": "Ba3Mg3Sn8", "space_group": "Immm", "property": "orbital make-up of the electronic states", "method": {"name": "r²SCAN, with Löwdin's projections of the states", "program": "our DFT code", "known_error": "In our tests on 61 crystals, our DFT code and VASP agreed within 0.05 eV on a centre and 1 point on a share nine times in ten, but another choice of orbitals often changes a share by 10 to 60% of itself, and typically moves a centre by 0.1 eV, or by 0.3 for an early metal's d and 0.7 for a metal's p."}, "notes": ["Our DFT code projects the states on free atoms' orbitals, made orthogonal by Löwdin's method, and our own script averages over energy, so counts and shares are approximate.", "A shell's centre is the mean energy of the middle 80% of its filled states, over all its element's atoms, and its marks are the means around their 10% and 90% points. Its count includes its share of the bonds, so a formally empty shell has one too.", "Energies are from the Fermi level, and states are counted down to −17 eV. A shell may have gaps between its marks, so its centre is a mean and needn't be a level. Weight in a distant band can pull a mark far out, and the centre too.", "Densities of states are of both spins, and are converged to about 5%, except beside narrow peaks and in dips. Those at the Fermi level are averaged over about 0.1 eV, so beside a steep edge they take in its tail.", "The rest of the states lies in shells that aren't named, such as most elements' outer s, or in no orbital, as between the atoms. Most metals' empty p shells aren't projected on, so their neighbours' counts and shares take in part of that weight.", "The empty d shell of Ba is projected on for the shares, and not for the counts.", "The d shell of Ba is wide enough to take in part of the neighbours' states, so its weight at the Fermi level can be too high.", "These states are calculated without spin–orbit coupling, which would split Ba 5p and Sn 5p.", "The remaining notes are on the crystal's structure and ground state.", "r²SCAN puts grey tin, the reference for Sn, about 0.1 eV per atom too far below white tin, the metal (against the real difference in Mehl et al., arXiv:2010.07168). So a metal's formation energy can be about 0.1 eV too high for each Sn atom, as our fit to measured intermetallics also finds, with a wide scatter. That changes its energy above the hull only where elemental Sn is a competing phase."], "caution": "The crystal's structure or ground state is in some doubt; see the notes after the results.", "structure": {"cell": {"a": 4.582, "b": 10.5, "c": 18.708}, "sites": [["Ba", "2a", 0, 0, 0], ["Ba", "4i", 0, 0, 0.2672], ["Mg", "2d", 0.5, 0, 0.5], ["Mg", "4h", 0, 0.1955, 0.5], ["Sn", "8l", 0, 0.3166, 0.1223], ["Sn", "8l", 0, 0.3545, 0.366]], "relaxed_in": "r²SCAN", "starting_structure": "a calculated one from the Alexandria database"}, "values": {"filled_shells": {"Ba 5p": {"electrons_per_atom": 6.0, "centre_eV": -14.18, "lower_mark_eV": -14.3, "upper_mark_eV": -13.9}, "Sn 5s": {"electrons_per_atom": 1.6, "centre_eV": -7.27, "lower_mark_eV": -9.3, "upper_mark_eV": -2.8}, "Sn 5p": {"electrons_per_atom": 3.2, "centre_eV": -2.49, "lower_mark_eV": -6.6, "upper_mark_eV": -0.7}}, "states_at_the_fermi_level_per_eV_per_atom": 0.36, "mean_states_per_eV_per_atom_in_ranges_from_the_fermi_level": {"−1.5 to 0 eV": 0.45, "−0.3 to 0 eV": 0.36, "0 to 0.3 eV": 0.43, "0 to 1.5 eV": 0.47}, "shares_at_the_fermi_level_percent": {"Sn 5p": 56, "Ba 5d": 20, "Sn 5s": 11, "the rest": 14}, "states_at_the_fermi_level_per_eV_per_atom_of_its_element": {"Ba 5d": 0.33, "Sn 5s": 0.07, "Sn 5p": 0.35}}, "ground_state": {"method": "r²SCAN", "program": "our DFT code", "energy_above_hull_meV_per_atom": 115, "magnetic_order": "none"}, "notes_on_the_results": {"notes": ["Within 1.5 eV of the Fermi level the density of states, per eV and atom and averaged over about 0.1 eV, is highest (0.82) at the lower end of that range. Within 1.5 eV of the Fermi level it is lowest (0.29) at −0.80 eV.", "The remaining notes are on the crystal's structure and ground state.", "The crystal's relaxation moved far from the starting structure."]}, "run_times": {"this_property": ["Our DFT code, r²SCAN single point with density of states, 2 runs (14 atoms, 8×8×8 k-mesh, 15×15×15 k-mesh for the density of states): 3.2 to 4.1 min each on 16 vCPUs (Intel Xeon).", "Of these, the runs added for the analysis of the shells (methods run: r²SCAN) used 65 vCPU-minutes.", "Of these, the runs added for the analysis of the Fermi level (methods run: r²SCAN) used 51 vCPU-minutes.", "A calculation may also rest on runs that weren't added for it."]}}